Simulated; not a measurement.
{"formula": "Y2Rh3ZnSi4", "space_group": "P-4m2", "property": "electric field gradients and quadrupole couplings", "method": {"name": "r²SCAN", "program": "dft", "known_error": "In our tests on 74 crystals, 83 quadrupole couplings of various elements lay typically 10% from the measured ones, and within 25% four times in five, though small ones can be far off."}, "notes": ["The gradients are for atoms at rest. Vzz is the tensor's principal value of largest size. A coupling is the size of eQVzz/h, for the isotope's tabulated quadrupole moment Q (Stone, IAEA, INDC(NDS)-0833, 2021). A site's number counts its element's sites in the structure's order."], "caution": "Some of these results are doubtful; see the notes after them.", "values": {"sites": {"Y": {"Vzz_1e21_V_per_m2": 4.11, "asymmetry": 0.38}, "Rh1": {"Vzz_1e21_V_per_m2": -4.66, "asymmetry": 0.0}, "Rh2": {"Vzz_1e21_V_per_m2": -0.58, "asymmetry": 0.52}, "Zn": {"Vzz_1e21_V_per_m2": -0.13, "asymmetry": 0.0, "Vzz_axis": "along c", "isotope": "67Zn", "quadrupole_coupling_size_MHz": 0.397, "highest_NQR_line_MHz": 0.119}, "Si1": {"Vzz_1e21_V_per_m2": -1.82, "asymmetry": 0.0}, "Si2": {"Vzz_1e21_V_per_m2": -1.87, "asymmetry": 0.0}, "Si3": {"Vzz_1e21_V_per_m2": 1.32, "asymmetry": 0.12}}}, "structure": {"cell": {"a": 4.072, "c": 10.011}, "sites": [["Y", "2g", 0, 0.5, 0.2542], ["Rh", "1a", 0, 0, 0], ["Rh", "2g", 0, 0.5, 0.6238], ["Zn", "1b", 0.5, 0.5, 0], ["Si", "1c", 0.5, 0.5, 0.5], ["Si", "1d", 0, 0, 0.5], ["Si", "2g", 0, 0.5, 0.8591]], "relaxed_in": "r²SCAN", "starting_structure": "a calculated one from the Alexandria database"}, "ground_state": {"method": "r²SCAN", "program": "dft", "energy_above_hull_meV_per_atom": 73, "magnetic_order": "none"}, "notes_on_the_results": {"notes": ["At Zn, a coarser mesh of k-points changes the gradient by 20%.", "At Y, Rh1, Rh2, Si1, Si2 and Si3, a coarser mesh of k-points may change the gradient by up to a quarter, or by 0.04 × 10²¹ V/m² where it is small."]}, "run_times": {"this_property": ["r²SCAN single point with electric field gradients (10 atoms, 2,352 k-points): 16 s on 16 vCPUs (AMD EPYC).", "r²SCAN single point with electric field gradients (10 atoms, 1,152 k-points): 41 s on 4 vCPUs (AMD EPYC).", "Together these used 7.0 vCPU-minutes."]}}